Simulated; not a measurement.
{"formula": "ZnZrNb2O8", "space_group": "P2", "property": "electric field gradients and quadrupole couplings", "method": {"name": "r²SCAN", "program": "dft", "known_error": "In our tests on 74 crystals, 83 quadrupole couplings of various elements lay typically 10% from the measured ones, and within 25% four times in five, though small ones can be far off."}, "notes": ["The gradients are for atoms at rest. Vzz is the tensor's principal value of largest size. A coupling is the size of eQVzz/h, for the isotope's tabulated quadrupole moment Q (Stone, IAEA, INDC(NDS)-0833, 2021). A site's number counts its element's sites in the structure's order.", "The remaining notes are on the crystal's structure and ground state.", "In a wide-gap oxide of Ti, V, Nb, Ta, Mo or W, the gap in r²SCAN is typically 0 to 15% below the measured edge of absorption, by our tests."], "caution": "Some of these results are doubtful; see the notes after them.", "values": {"sites": {"Zn": {"Vzz_1e21_V_per_m2": 3.23, "asymmetry": 0.55, "isotope": "67Zn", "quadrupole_coupling_size_MHz": 9.54, "highest_NQR_line_MHz": 2.72}, "Zr": {"Vzz_1e21_V_per_m2": 5.73, "asymmetry": 0.26, "isotope": "91Zr", "quadrupole_coupling_size_MHz": 24.4, "highest_NQR_line_MHz": 7.22}, "Nb1": {"Vzz_1e21_V_per_m2": -4.71, "asymmetry": 0.75, "Vzz_axis": "at 39° to its shortest bond (to O)", "isotope": "93Nb", "quadrupole_coupling_size_MHz": 36.4, "highest_NQR_line_MHz": 5.79}, "Nb2": {"Vzz_1e21_V_per_m2": 9.56, "asymmetry": 0.63, "Vzz_axis": "along b", "isotope": "93Nb", "quadrupole_coupling_size_MHz": 74.0, "highest_NQR_line_MHz": 11.9}, "O1": {"Vzz_1e21_V_per_m2": -2.51, "asymmetry": 0.58, "isotope": "17O", "quadrupole_coupling_size_MHz": 1.55, "highest_NQR_line_MHz": 0.44}, "O2": {"Vzz_1e21_V_per_m2": -1.8, "asymmetry": 0.46, "isotope": "17O", "quadrupole_coupling_size_MHz": 1.11, "highest_NQR_line_MHz": 0.321}, "O3": {"Vzz_1e21_V_per_m2": -2.09, "asymmetry": 0.32, "isotope": "17O", "quadrupole_coupling_size_MHz": 1.29, "highest_NQR_line_MHz": 0.381}, "O4": {"Vzz_1e21_V_per_m2": 4.14, "asymmetry": 0.81, "isotope": "17O", "quadrupole_coupling_size_MHz": 2.56, "highest_NQR_line_MHz": 0.699}}}, "structure": {"cell": {"a": 4.822, "b": 5.733, "c": 5.06, "beta": 91.12}, "sites": [["Zn", "1a", 0, 0, 0], ["Zr", "1b", 0, 0.3766, 0.5], ["Nb", "1c", 0.5, 0.5244, 0], ["Nb", "1d", 0.5, 0.8899, 0.5], ["O", "2e", 0.233, 0.0843, 0.3406], ["O", "2e", 0.2424, 0.3191, 0.838], ["O", "2e", 0.2771, 0.5901, 0.3168], ["O", "2e", 0.285, 0.8039, 0.8114]], "relaxed_in": "r²SCAN", "starting_structure": "a calculated one from the Materials Project"}, "ground_state": {"method": "r²SCAN", "program": "dft", "energy_above_hull_meV_per_atom": 17, "magnetic_order": "none"}, "notes_on_the_results": {"notes": ["By Löwdin's projections, Nb1's d orbitals hold 3.00 electrons, and dxy + dx²−y² − (dxz + dyz)/2 − dz² is −0.08, with z along the axis of Vzz; Nb2's d orbitals hold 3.01 electrons, and dxy + dx²−y² − (dxz + dyz)/2 − dz² is +0.07, with z along the axis of Vzz. These counts move charge from anions to cations, so they compare only between sites with like neighbours, and to about 0.03 electron. A positive imbalance makes Vzz more positive, but uneven p orbitals, which aren't counted, often outweigh it.", "Where the asymmetry is near 1, Vzz's sign and axis say little."]}, "run_times": {"this_property": ["r²SCAN single point with electric field gradients (12 atoms, 300 k-points): 27 s on 4 vCPUs (AMD EPYC).", "r²SCAN single point (12 atoms, 300 k-points): 43 s on 4 vCPUs (AMD EPYC).", "Together these used 4.7 vCPU-minutes."]}}